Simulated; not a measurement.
{"formula": "FeSiO3", "space_group": "Pbca", "property": "relaxed structure and formation energy", "method": {"name": "r²SCAN+U (U = 2.5 eV on Fe)", "program": "dft", "known_error": "On oxides and halides with a U in our tests, it missed measured formation enthalpies by 0.03 eV per atom and volumes by 1% on average. Its competing phases and elements may have used any of our builds. Put on one zero, their energies agreed within 0.13 meV per atom in nine of ten, but about one magnetic run in fifty ended in another state."}, "notes": ["A learned potential took the relaxation's first steps, and DFT finished it. No distortion of lower symmetry was looked for, except any that an order of spins or orbitals brings, so the crystal may be unstable against one.", "The hull is built from a list of measured and predicted phases of these elements, in the same method. Most of those were relaxed by a learned potential and then loosely by DFT, which in a few left the potential's cell as it was.", "The energies of the metals with a U, and of O₂, F₂ and Cl₂, each have a shift that is fitted to measured formation enthalpies.", "A label such as Fe1 counts that element's sites, in the structure's order.", "The measured crystal that matches it was made under high pressure, and may be only metastable at normal pressure.", "The formation energy is relative to Fe's fitted energy, diamond Si and O₂'s fitted energy.", "In our tests on oxides, the gap in r²SCAN with a U missed measured ones by 0.5 eV on average, and was about as often too wide as too narrow.", "r²SCAN+U can choose the wrong magnetic order, or give one to a crystal that really has none."], "caution": "Some of these results are doubtful; see the notes after them.", "structure": {"cell": {"a": 5.258, "b": 18.475, "c": 9.092}, "sites": [["Fe", "8c", 0.1261, 0.1246, 0.1551], ["Fe", "8c", 0.1297, 0.1226, 0.5126], ["Si", "8c", 0.049, 0.7265, 0.6609], ["Si", "8c", 0.2151, 0.0262, 0.8337], ["O", "8c", 0.0381, 0.6863, 0.1587], ["O", "8c", 0.0562, 0.6863, 0.504], ["O", "8c", 0.0803, 0.552, 0.7039], ["O", "8c", 0.183, 0.1969, 0.7349], ["O", "8c", 0.1918, 0.5662, 0.9807], ["O", "8c", 0.2174, 0.5617, 0.3348]], "relaxed_in": "r²SCAN+U (U = 2.5 eV on Fe)", "before_relaxation": {"source": "a measured one from the Crystallography Open Database", "space_group": "Pbca", "cell": {"a": 5.239, "b": 18.417, "c": 9.073}, "sites": [["Fe", "8c", 0.1259, 0.1242, 0.1539], ["Fe", "8c", 0.1338, 0.1223, 0.5145], ["Si", "8c", 0.0486, 0.7276, 0.661], ["Si", "8c", 0.211, 0.0268, 0.8346], ["O", "8c", 0.039, 0.6847, 0.166], ["O", "8c", 0.06, 0.6881, 0.5039], ["O", "8c", 0.084, 0.5523, 0.7027], ["O", "8c", 0.182, 0.1977, 0.736], ["O", "8c", 0.193, 0.567, 0.9804], ["O", "8c", 0.215, 0.5611, 0.3374]]}}, "values": {"formation_energy_eV_per_atom": -2.478, "energy_above_hull_meV_per_atom": 0, "band_gap_eV": 2.66, "gap_is_direct": true, "least_direct_gap_eV": 2.66, "density_g_per_cm3": 3.97, "volume_Å3_per_atom": 11.04, "magnetic_order": "antiferromagnetic", "kind_of_order_is_decided_in_this_method": true, "net_moment_μB_per_formula_unit": 0.0, "dimensions_of_bonding": 3, "is_polar": false, "nearest_neighbours_Å": {"Si–O": 1.6, "Fe–O": 1.99}, "neighbours": {"Fe1": "6 O at 2.08 to 2.22 Å [FeO₆ octahedron, angles 81 to 98°]", "Fe2": "6 O (4 at 1.99 to 2.14 and 2 at 2.46 to 2.65 Å) [1 more O at 3.09 Å]", "Si1 and Si2": "4 O at 1.60 to 1.67 Å [SiO₄ tetrahedron, angles 101 to 117°]", "O1 and O6": "1 Si at 1.61 to 1.62 Å and 3 Fe at 2.10 to 2.22 Å", "O2 and O5": "1 Si at 1.60 to 1.61 Å and 2 Fe at 1.99 to 2.14 Å", "O3 and O4": "2 Si at 1.64 to 1.67 Å (132 to 139° apart) and 1 Fe at 2.46 to 2.65 Å"}, "shortest_distances_of_other_pairs_Å": {"Fe–Si": 2.89, "Fe–Fe": 3.02, "Si–Si": 3.04}, "lowest_mixture_of_other_formulas": [{"formula": "Fe2SiO4", "space_group": "Pnma", "share_of_atoms": 0.7, "formation_energy_eV_per_atom": -2.203, "structure_is_from": "the Materials Project"}, {"formula": "SiO2", "space_group": "P3_221", "share_of_atoms": 0.3, "formation_energy_eV_per_atom": -3.12, "structure_is_from": "the Materials Project"}], "energy_above_that_mixture_meV_per_atom": 0}, "measured": ["Measured at an unlisted temperature: a = 5.239 Å, b = 18.417 Å and c = 9.073 Å (Hugh-Jones et al., Physics and Chemistry of Minerals, 1997; COD 9006422). That crystal was made under high pressure. The relaxed volume is 0.9% larger. In the measured cell, the relaxed fractional coordinates put every atom within 0.08 Å of its measured place.", "Measured: density 4.002 g/cm³ (ferrosilite (orthorhombic pyroxene), single crystal, 298 K).", "Measured: density 3.998 g/cm³ (orthoferrosilite, X-ray density).", "Measured: density 3.96 g/cm³ (ferrosilite, orthorhombic).", "Measured: formation enthalpy -1194 kJ/mol (ferrosilite, 298 K).", "Measured: formation enthalpy -2390.4 kJ/mol for Fe2Si2O6 (ferrosilite, 298 K).", "Measured: formation enthalpy -2.477 eV/atom (orthorhombic).", "Measured: volume 10.94 Å³/atom (297 K, diffraction).", "Measured: volume 10.94 Å³/atom (diffraction)."], "notes_on_the_results": {"notes": ["Through its 6 O, Fe1 shares edges with 5 Fe, and corners with 6 Si. Through its 6 O, Fe2 shares edges with 3 Fe and 1 Si, and corners with 6 Si. Through its 4 O, Si1 shares an edge with 1 Fe, and corners with 5 Fe and 2 Si (Si–O–Si 139°). Through its 4 O, Si2 shares corners with 7 Fe and 2 Si (Si–O–Si 132°).", "Another structure of this formula, one from the Materials Project in space group P2_1/c, is level with the crystal, and has nearly the same volume.", "The relaxed crystal is itself among the listed phases, one from the Materials Project, and the Materials Project or the COD lists a sample in its space group.", "Occupations of the d shells' natural orbitals, out of 1 for each spin, with U = 2.5 eV on Fe: Fe1, majority 1.00 × 3, 0.99 × 2 and minority 0.98, 0.10, 0.09, 0.03 × 2; Fe2, majority 1.00 × 4, 0.98 and minority 0.99, 0.13, 0.05, 0.04 × 2.", "The electrons with a U may settle in several states, and this is the lowest that a search found in this cell.", "The band gap is direct, at Γ."]}, "run_times": {"relaxation_and_ground_state": ["The learned potential PET-OMat, first guess at the structure, which DFT may not use (80 atoms): 17 s on 4 vCPUs (AMD EPYC).", "r²SCAN+U single point, 90 runs (spin-polarised): from 21 s (80 atoms, 8 k-points, light settings) to 2.9 min (80 atoms, 40 k-points) on 16 vCPUs, summing to 76 min.", "r²SCAN+U single point (80 atoms, 8 k-points, light settings): 1.8 min on 4 vCPUs (Intel Xeon).", "r²SCAN+U search for the lowest filling of the orbitals, 2 runs (80 atoms, 6 k-points, spin-polarised, light settings): 91 s to 7.9 min each on 16 vCPUs (AMD EPYC).", "r²SCAN+U relaxation (80 atoms, 12 k-points, spin-polarised, 9 steps): 2.4 min on 16 vCPUs (AMD EPYC).", "r²SCAN+U single point with band energies, 2 runs (80 atoms, 40 k-points, spin-polarised): 1.8 min (bands at 4 k-points) and 2.5 min (bands at 22 k-points) on 16 vCPUs (AMD EPYC).", "Together these used 25 vCPU-hours."]}}